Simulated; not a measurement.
{"formula": "CaSnO3", "space_group": "Pnma", "property": "relaxed structure and ground state", "method": {"name": "PBEsol", "program": "dft", "in_general": "The crystal is relaxed with density functional theory in a plane-wave PAW code, using PBEsol, a GGA functional, with spin. DFT starts from a learned potential's guess (PET-MAD or PET-OMat) where that lies near the starting structure, and from the starting structure too where the guess goes far. A few collinear magnetic orders are tried wherever a moment survives, and the relaxation keeps the starting symmetry unless such an order lowers it. All this is at 0 K, for perfectly ordered crystals, without zero-point energy, spin–orbit coupling, a Hubbard U or long-range dispersion forces."}, "structure": {"cell": {"a": 5.687, "b": 7.89, "c": 5.506}, "sites": [["Ca", "4c", 0.0551, 0.25, 0.4848], ["Sn", "4a", 0, 0, 0], ["O", "4c", 0.4578, 0.25, 0.6081], ["O", "8d", 0.2002, 0.5567, 0.6965]], "relaxed_in": "PBEsol", "starting_structure": "a measured one from the Crystallography Open Database", "before_relaxation": {"space_group": "Pnma", "cell": {"a": 5.681, "b": 7.906, "c": 5.532}, "sites": [["Ca", "4c", 0.0509, 0.25, 0.4869], ["Sn", "4a", 0, 0, 0], ["O", "4c", 0.4615, 0.25, 0.5994], ["O", "8d", 0.2019, 0.5514, 0.6992]]}}, "values": {"volume_Å3_per_atom": 12.35, "density_g_per_cm3": 5.56, "formation_energy_eV_per_atom": -2.34, "band_gap_eV": 2.59, "least_direct_gap_eV": 2.72, "magnetic_order": "none"}, "measured": ["Measured at an unlisted temperature: a = 5.681 Å, b = 7.906 Å and c = 5.532 Å (Vegas et al., Acta Crystallographica B, 1986; COD 9015404). The relaxed volume is 0.6% smaller. In the measured cell, the relaxed fractional coordinates put every atom within 0.06 Å of its measured place."], "notes_on_the_results": {"notes": ["Relaxed CaSnO₃: space group Pnma, 20 atoms in the primitive cell, 12.35 Å³ per atom, 5.56 g/cm³", "Neighbours: Ca has 8 O at 2.31 to 2.81 Å [1 more O at 3.31 Å]. Sn has 6 O at 2.07 Å [SnO₆ octahedron]. O1 has 2 Sn at 2.07 Å (144° apart) and 2 Ca at 2.31 and 2.39 Å. O2 has 2 Sn at 2.07 Å (146° apart) and 3 Ca (1 at 2.33, 1 at 2.60 and 1 at 2.81 Å). The shortest Ca–Sn distance is 3.21 Å, Ca–Ca 3.84 Å and Sn–Sn 3.95 Å.", "Formation energy: −2.340 eV per atom, from fcc Ca (space group Fm-3m), white Sn (space group I4_1/amd; PBEsol puts this form 26 meV per atom lower than grey Sn) and O₂ molecules.", "Magnetism: no moments survive from a start with parallel spins.", "Band gap (PBEsol): 2.59 eV, indirect, from the zone-boundary point k = (0.5, 0, 0.5) to Γ. The least direct gap is 2.72 eV, at Γ. Here k is in the reciprocal axes of the conventional cell."]}, "run_times": {"this_calculation": ["PBEsol single point, 2 runs (20 atoms): 20 s (36 k-points, spin-polarised) and 23 s (150 k-points) on 4 vCPUs (Intel Xeon).", "PBEsol relaxation (20 atoms, 36 k-points, 6 steps): 21 s on 4 vCPUs (Intel Xeon).", "PBEsol single point with band energies, 2 runs (20 atoms, 36 k-points): 10 s (bands at 8 k-points) and 45 s (bands at 71 k-points) on 4 vCPUs (Intel Xeon).", "Together these used 7.9 vCPU-minutes."]}}